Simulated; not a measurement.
{"series": "Splitting the dimer of M(vinyl)3, in the gas", "what_changes": "the central atom, M", "about": "These values are gathered from the members' own records, and the series may have further members that aren't given here. A pair of members is compared in the methods that have both. The methods disagree on it if two put it in opposite orders, each by more than any stated margin, and it's otherwise too close to tell if one is within that margin. Signs are counted likewise. A percentage is null where the mean size is within the margin. Agreement between methods doesn't show that they're right.", "quantities": [{"quantity": "the reaction's enthalpy at 298 K, in kJ/mol", "methods_and_checks": ["Single points, in Gaussian bases, on PBE0-D3(BJ) structures, with shared vibrational and spin–orbit terms. CCSD(T) is in a triple-zeta basis, with MP2's correction to quadruple zeta. A member may never have been made. The check that follows covers only the members that are marked as within it. On 20 measured enthalpies of splitting dimers (halides of Li, Na, K, Al, Ga, In, Sn and Fe, and Al2Me6), ωB97M-V is off by a mean of 5 kJ/mol (3.1%), and passes the marks that were set beforehand."], "members": [{"member": "Sc(vinyl)3", "note": "The dimer is bridged by 4 vinyl.", "ωB97M-V": 168.3, "PBE0-D3(BJ)": 177.1, "r²SCAN-D4": 172.4, "ωB97M(2)": 182.1, "CCSD(T)": 184.3}, {"member": "Y(vinyl)3", "note": "The dimer is bridged by 4 vinyl.", "ωB97M-V": 205.7, "PBE0-D3(BJ)": 203.6, "r²SCAN-D4": 201.6, "ωB97M(2)": 212.1, "CCSD(T)": 218.1}, {"member": "La(vinyl)3", "note": "The dimer is bridged by 4 vinyl.", "ωB97M-V": 192.7, "PBE0-D3(BJ)": 186.0, "r²SCAN-D4": 184.0, "ωB97M(2)": 202.9, "CCSD(T)": 205.0}, {"member": "B(vinyl)3", "note": "The lowest dimer found is a loose pair, with no bonded bridge.", "ωB97M-V": 18.5, "PBE0-D3(BJ)": 16.8, "r²SCAN-D4": 16.9, "ωB97M(2)": 15.3, "CCSD(T)": 16.0}, {"member": "Al(vinyl)3", "note": "The dimer is bridged by 2 vinyl.", "ωB97M-V": 98.6, "PBE0-D3(BJ)": 111.4, "r²SCAN-D4": 113.1, "ωB97M(2)": 94.3, "CCSD(T)": 96.3}, {"member": "Ga(vinyl)3", "note": "The lowest dimer found is only partly bridged, by contacts that are longer than usual bonds.", "ωB97M-V": 62.0, "PBE0-D3(BJ)": 64.8, "r²SCAN-D4": 64.3, "ωB97M(2)": 61.7, "CCSD(T)": 61.5}, {"member": "In(vinyl)3", "note": "The dimer is bridged by 2 vinyl.", "ωB97M-V": 83.4, "PBE0-D3(BJ)": 80.5, "r²SCAN-D4": 83.3, "ωB97M(2)": 83.0, "CCSD(T)": 82.9}], "agreement": {"margin": 4.0, "all methods": {"on_each_member's_sign": {"agree": 7, "disagree": 0}, "on_each_pair's_order": {"agree": 21, "disagree": 0}}, "PBE0-D3(BJ) against ωB97M-V": {"on_each_member's_sign": {"agree": 7, "disagree": 0}, "on_each_pair's_order": {"agree": 21, "disagree": 0}, "mean_difference": 1.57, "mean_absolute_difference_as_percent_of_the_mean_size": 4.6, "mean_absolute_difference_in_changes_between_members_as_percent_of_their_mean_size": 9.6}, "r²SCAN-D4 against ωB97M-V": {"on_each_member's_sign": {"agree": 7, "disagree": 0}, "on_each_pair's_order": {"agree": 21, "disagree": 0}, "mean_difference": 0.914, "mean_absolute_difference_as_percent_of_the_mean_size": 4.3, "mean_absolute_difference_in_changes_between_members_as_percent_of_their_mean_size": 9.9}, "ωB97M(2) against ωB97M-V": {"on_each_member's_sign": {"agree": 7, "disagree": 0}, "on_each_pair's_order": {"agree": 21, "disagree": 0}, "mean_difference": 3.17, "mean_absolute_difference_as_percent_of_the_mean_size": 4.7, "mean_absolute_difference_in_changes_between_members_as_percent_of_their_mean_size": 9.7}, "CCSD(T) against ωB97M-V": {"on_each_member's_sign": {"agree": 7, "disagree": 0}, "on_each_pair's_order": {"agree": 21, "disagree": 0}, "mean_difference": 4.99, "mean_absolute_difference_as_percent_of_the_mean_size": 5.6, "mean_absolute_difference_in_changes_between_members_as_percent_of_their_mean_size": 10.8}}}]}